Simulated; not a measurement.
{"formula": "Fe3SnC", "space_group": "Pm-3m", "property": "altermagnetism and spin splitting", "method": {"name": "r²SCAN", "program": "dft", "known_error": "Its classing of a given order agreed with a second analysis for all 137 antiferromagnets in our tests, so it is as sure as the calculated order and structure."}, "notes": ["In the calculated order, spins are opposed in half of the Fe–Fe pairs at 2.78 Å and in all at 3.93 Å. The real crystal's pattern can be another.", "The values leave out spin–orbit coupling.", "The remaining notes are on the crystal's structure and ground state.", "r²SCAN puts the magnetic metals Cr, Fe and Co too low in energy beside many of their compounds, so one that has been made can seem unstable, most of all where that element is among its competing phases. r²SCAN puts grey tin, the reference for Sn, about 0.1 eV per atom too far below white tin, the metal (against the real difference in Mehl et al., arXiv:2010.07168). So a metal's formation energy can be about 0.1 eV too high for each Sn atom, as our fit to measured intermetallics also finds, with a wide scatter. That changes its energy above the hull only where elemental Sn is a competing phase.", "r²SCAN can give a metal moments that are too large, or that the real one lacks, and can choose the wrong order."], "caution": "The crystal's structure or ground state is in some doubt; see the notes after the results.", "structure": {"cell": {"a": 3.929}, "sites": [["Fe", "3c", 0, 0.5, 0.5], ["Sn", "1a", 0, 0, 0], ["C", "1b", 0.5, 0.5, 0.5]], "relaxed_in": "r²SCAN", "starting_structure": "a calculated one from the Materials Project"}, "values": {"is_altermagnet": false, "largest_spin_moment_within_a_sphere_μB": 2.2}, "ground_state": {"method": "r²SCAN", "program": "dft", "energy_above_hull_meV_per_atom": 171, "magnetic_order": "antiferromagnetic"}, "notes_on_the_results": {"notes": ["It isn't an altermagnet, since a translation takes one spin's atoms to the other's, which makes the two spins' bands the same at every k-point. None of the orders that were searched is one.", "The remaining notes are on the crystal's structure and ground state.", "In its magnetic order, a distortion strains the crystal by up to 2.8%, which is averaged out in the structure that is given."]}}